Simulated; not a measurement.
{"formula": "Ti2MnPt", "space_group": "P4/mmm", "property": "electric field gradients and quadrupole couplings", "method": {"name": "r²SCAN", "program": "dft", "known_error": "These runs use the DFT code's usual PAW data, as the ground state did."}, "notes": ["The gradients are for atoms at rest. Vzz is the tensor's principal value of largest size. A coupling is the size of eQVzz/h, for the isotope's tabulated quadrupole moment Q (Stone, IAEA, INDC(NDS)-0833, 2021).", "Spin–orbit coupling is left out, which can move the gradients at and beside Pt. In our tests it moved some heavy elements' by next to nothing, and Bi's in Bi₂Se₃ by over half.", "We haven't compared a gradient at Pt with measurement, so the known error doesn't cover it.", "The gradients are those of the magnetic state, whose order, uneven filling of the orbitals or slight distortion can give a site a gradient or an asymmetry that the structure's symmetry forbids. Where it makes a site's atoms differ, the largest is given. An NQR line leaves out the hyperfine field of that order, which would split it.", "The remaining notes are on the crystal's structure and ground state.", "r²SCAN can give a metal moments that are too large, or that the real one lacks, and can choose the wrong order."], "caution": "Some of these results are doubtful; see the notes after them.", "structure": {"cell": {"a": 4.299, "c": 3.29}, "sites": [["Ti", "2e", 0, 0.5, 0.5], ["Mn", "1a", 0, 0, 0], ["Pt", "1c", 0.5, 0.5, 0]], "relaxed_in": "r²SCAN", "starting_structure": "a calculated one from the Alexandria database"}, "values": {"sites": {"Ti": {"Vzz_1e21_V_per_m2": -0.39, "asymmetry": 0.94, "isotope": "49Ti", "quadrupole_coupling_size_MHz": 2.32, "highest_NQR_line_MHz": 0.45}, "Mn": {"Vzz_1e21_V_per_m2": -1.19, "asymmetry": 0.0, "isotope": "55Mn", "quadrupole_coupling_size_MHz": 9.51, "highest_NQR_line_MHz": 2.85}, "Pt": {"Vzz_1e21_V_per_m2": 14.2, "asymmetry": 0.0, "Vzz_axis": "along c"}}}, "ground_state": {"method": "r²SCAN", "program": "dft", "energy_above_hull_meV_per_atom": 64, "magnetic_order": "ferrimagnetic"}, "notes_on_the_results": {"notes": ["By Löwdin's projections in the DFT code, Pt's d orbitals hold 8.91 electrons, and dxy + dx²−y² − (dxz + dyz)/2 − dz² is −0.04, with z along the axis of Vzz. These counts move charge from anions to cations, so they compare only between sites with like neighbours, and to about 0.03 electron. A positive imbalance makes Vzz more positive, but uneven p orbitals, which aren't counted, often outweigh it.", "The gradient at Pt is what is left of large parts that cancel.", "At Ti and Mn, a coarser mesh of k-points may change the gradient by up to a quarter, or by 0.04 × 10²¹ V/m² where it is small.", "Where the asymmetry is near 1, Vzz's sign and axis say little.", "The remaining notes are on the crystal's structure and ground state.", "Another structure of this formula, one from OQMD in space group P4/mmm too but with its atoms arranged differently, lies 43 meV per atom below the crystal."]}, "run_times": {"this_property": ["r²SCAN single point with electric field gradients (4 atoms, 16,224 k-points, spin-polarised): 1.8 min on 16 vCPUs (Intel Xeon).", "r²SCAN single point with electric field gradients on a coarser k-mesh as a check (4 atoms, 6,400 k-points, spin-polarised): 76 s on 4 vCPUs (Intel Xeon).", "r²SCAN single point (4 atoms, 3,328 k-points, spin-polarised): 2.5 min on 4 vCPUs (Intel Xeon).", "Together these used 43 vCPU-minutes."]}}